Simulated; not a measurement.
{"formula": "Pt2CuB", "space_group": "Cmcm", "property": "plasma frequency and Fermi velocity", "method": {"name": "r²SCAN", "program": "The DFT code and BoltzTraP2 26.3.1", "known_error": "In our tests on 28 metals, its plasma frequencies missed the measured ones by 13% in the median and were mostly too high, most of all in the magnets Fe and FeSn, at 1.7 and 2.6 times the measured."}, "notes": ["BoltzTraP2 interpolated the bands from 910 irreducible k-points. The sums over the Fermi surface are at 300 K, without spin–orbit coupling. The plasma frequency is Drude's, unscreened. All electrons are taken to have one mean free path λ, which isn't calculated. Correlations that make electrons heavier are left out."], "values": {"plasma_frequency_eV": 4.97, "rms_fermi_velocity_1e5_m_per_s": 6.85, "resistivity_times_mean_free_path_1e-16_ohm_m2": 14.5, "lowest_plasma_frequency_eV": 4.27, "highest_plasma_frequency_eV": 5.51, "resistivity_times_mean_free_path_along_best_axis_1e-16_ohm_m2": 12.2, "resistivity_times_mean_free_path_along_worst_axis_1e-16_ohm_m2": 19.9}, "structure": {"cell": {"a": 3.383, "b": 10.645, "c": 5.512}, "sites": [["Pt", "8f", 0, 0.1419, -0.0014], ["Cu", "4c", 0, 0.5042, 0.25], ["B", "4c", 0, 0.2987, 0.25]], "relaxed_in": "r²SCAN", "starting_structure": "a calculated one from the Open Quantum Materials Database"}, "ground_state": {"method": "r²SCAN", "program": "dft", "energy_above_hull_meV_per_atom": 0, "magnetic_order": "none"}, "notes_on_the_results": {"notes": ["The plasma frequency is 5.51 eV along a, 5.04 along b and 4.27 along c, with a root mean square of 4.97. On their own k-mesh, these sums have 0.25 states per eV and atom at the Fermi level.", "The resistivity times λ is 12.2 × 10⁻¹⁶ Ω m² along a, 13.5 along b and 19.9 along c, with a harmonic mean of 14.5."]}, "run_times": {"this_property": ["r²SCAN single point with band energies (8 atoms, 480 k-points, bands at 144 k-points): 23 s on 4 vCPUs (AMD EPYC).", "r²SCAN single point with band energies, 4 runs (8 atoms, 480 k-points): from 13 s (bands at 352 k-points) to 18 s (bands at 910 k-points) on 16 vCPUs (AMD EPYC), summing to 60 s.", "BoltzTraP2, band interpolation and Boltzmann transport, 3 runs (8 atoms, 4 bands): from 10 s (144 irreducible k-points) to 11 s (910 irreducible k-points) on 4 vCPUs (AMD EPYC), summing to 31 s.", "Together these used 20 vCPU-minutes."]}}